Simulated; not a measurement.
{"formula": "CeRuSiH", "space_group": "P4/nmm", "property": "orbital make-up of the electronic states", "method": {"name": "r²SCAN, with Löwdin's projections of the states", "program": "our DFT code", "known_error": "In our tests on 61 crystals, our DFT code and VASP agreed within 0.05 eV on a centre and 1 point on a share nine times in ten, but another choice of orbitals often changes a share by 10 to 60% of itself, and typically moves a centre by 0.1 eV, or by 0.3 for an early metal's d and 0.7 for a metal's p."}, "notes": ["Our DFT code projects the states on free atoms' orbitals, made orthogonal by Löwdin's method, and our own script averages over energy, so counts and shares are approximate.", "A shell's centre is the mean energy of the middle 80% of its filled states, over all its element's atoms, and its marks are the means around their 10% and 90% points. Its count includes its share of the bonds, so a formally empty shell has one too.", "Energies are from the Fermi level, and states are counted down to −12 eV, or −17 for Ce 5d and Si 3p. A shell may have gaps between its marks, so its centre is a mean and needn't be a level. Weight in a distant band can pull a mark far out, and the centre too.", "Densities of states are of both spins, and are converged to about 5%, except beside narrow peaks and in dips. Those at the Fermi level are averaged over about 0.1 eV, so beside a steep edge they take in its tail.", "The rest of the states lies in shells that aren't named, such as most elements' outer s, or in no orbital, as between the atoms. Most metals' empty p shells aren't projected on, so their neighbours' counts and shares take in part of that weight.", "The d shell of Ce is wide enough to take in part of the neighbours' states, so its weight in the filled states and at the Fermi level can be too high.", "These states are calculated without spin–orbit coupling, which would split Ce 4f.", "The remaining notes are on the crystal's structure and ground state.", "r²SCAN leaves the 4f electron of trivalent Ce at the Fermi level, which can make an insulator a metal. A partly filled 4f shell has several states in r²SCAN, and a calculation can end in one that is up to 0.1 eV per atom above the lowest.", "r²SCAN can give a metal moments that are too large, or that the real one lacks, and can choose the wrong order."], "values": {"filled_shells": {"Ce 5d": {"electrons_per_atom": 2.0, "centre_eV": -2.98, "lower_mark_eV": -6.1, "upper_mark_eV": -0.5}, "Ce 4f": {"electrons_per_atom": 1.1, "centre_eV": -0.45, "lower_mark_eV": -2.2, "upper_mark_eV": -0.1}, "Ru 4d": {"electrons_per_atom": 7.5, "centre_eV": -2.5, "lower_mark_eV": -5.0, "upper_mark_eV": -0.8}, "Si 3p": {"electrons_per_atom": 2.7, "centre_eV": -3.02, "lower_mark_eV": -4.9, "upper_mark_eV": -0.9}, "H 1s": {"electrons_per_atom": 1.1, "centre_eV": -4.27, "lower_mark_eV": -5.2, "upper_mark_eV": -2.5}}, "states_at_the_fermi_level_per_eV_per_atom": 0.5, "mean_states_per_eV_per_atom_in_ranges_from_the_fermi_level": {"−1.5 to 0 eV": 0.71, "−0.3 to 0 eV": 0.76, "0 to 0.3 eV": 0.52, "0 to 1.5 eV": 1.65}, "shares_at_the_fermi_level_percent": {"Ce 4f": 48, "Ce 5d": 20, "Ru 4d": 17, "Si 3p": 9, "H 1s": 1, "the rest": 5}, "states_at_the_fermi_level_per_eV_per_atom_of_its_element": {"Ce 5d": 0.39, "Ce 4f": 0.95, "Ru 4d": 0.33, "Si 3p": 0.19, "H 1s": 0.017}}, "structure": {"origin_choice": 2, "cell": {"a": 4.181, "c": 7.414}, "sites": [["Ce", "2c", 0.25, 0.25, 0.3302], ["Ru", "2a", 0.75, 0.25, 0], ["Si", "2c", 0.25, 0.25, 0.8498], ["H", "2b", 0.75, 0.25, 0.5]], "relaxed_in": "r²SCAN", "starting_structure": "a calculated one from the Materials Project"}, "ground_state": {"method": "r²SCAN", "program": "our DFT code", "energy_above_hull_meV_per_atom": 15, "magnetic_order": "antiferromagnetic"}, "notes_on_the_results": {"notes": ["Within 1.5 eV of the Fermi level the density of states, per eV and atom and averaged over about 0.1 eV, is highest (5.06) at the upper end of that range. Within 1.5 eV of the Fermi level it is lowest (0.42) at −1.30 eV."]}, "run_times": {"this_property": ["Our DFT code, r²SCAN single point with density of states (16 atoms, 225 k-points, 1,152-point k-mesh for the density of states, spin-polarised): 90 s on 16 vCPUs (AMD EPYC)."]}}